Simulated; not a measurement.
{"formula": "Y3Pd3Ga", "space_group": "C2/m", "property": "Bader charges", "method": {"name": "r²SCAN, with Bader's analysis of the density", "program": "our DFT code", "known_error": "In our tests on over 100 crystals, our DFT code's and VASP's mean charges of an element differed by 0.01 e in the median, and by about 0.3 e at most, in perchlorates, where our DFT code's match a calculation with all the electrons."}, "notes": ["Sites are numbered by element in the order of the structure's list, and are given only where an element's atoms differ by 0.05 e or more.", "A Bader charge is not an oxidation state: in a salt it's usually smaller, and in an alloy it also counts how the atoms share the space.", "Our own script averages the atoms' charges, and gives any maximum of the density on a bond between two like atoms of a non-metal or metalloid to those atoms.", "Electrons between the atoms, as in an electride, count as an atom's unless the density has a maximum there."], "structure": {"cell": {"a": 10.526, "b": 3.883, "c": 15.297, "beta": 106.74}, "sites": [["Y", "4i", 0.0111, 0, 0.3842], ["Y", "4i", 0.1054, 0, 0.9243], ["Y", "4i", 0.2332, 0, 0.2248], ["Pd", "4i", 0.3502, 0, 0.4674], ["Pd", "4i", 0.3831, 0, 0.9248], ["Pd", "4i", 0.4802, 0, 0.7684], ["Ga", "4i", 0.2736, 0, 0.6185]], "relaxed_in": "r²SCAN", "starting_structure": "a calculated one from the Alexandria database"}, "values": {"mean_charges_e": {"Y": 1.66, "Pd": -1.52, "Ga": -0.42}, "charges_of_unlike_sites_e": {"Y1": 1.69, "Y2": 1.65, "Y3": 1.63, "Pd1": -1.16, "Pd2": -1.7, "Pd3": -1.69}, "mean_basin_volumes_Å3": {"Y": 16.4, "Pd": 27.1, "Ga": 19.1}}, "ground_state": {"method": "r²SCAN", "program": "our DFT code", "energy_above_hull_meV_per_atom": 46, "magnetic_order": "none"}, "run_times": {"this_property": ["Our DFT code, r²SCAN single point with Bader charges (14 atoms, 400 k-points): 38 s on 16 vCPUs (Intel Xeon)."]}}